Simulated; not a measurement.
{"formula": "La2PdCu3P4", "space_group": "P-4m2", "property": "electric field gradients and quadrupole couplings", "method": {"name": "r²SCAN", "program": "dft", "known_error": "In our tests on 74 crystals, 83 quadrupole couplings of various elements lay typically 10% from the measured ones, and within 25% four times in five, though small ones can be far off."}, "notes": ["The gradients are for atoms at rest. Vzz is the tensor's principal value of largest size. A coupling is the size of eQVzz/h, for the isotope's tabulated quadrupole moment Q (Stone, IAEA, INDC(NDS)-0833, 2021). A site's number counts its element's sites in the structure's order."], "caution": "Some of these results are doubtful; see the notes after them.", "values": {"sites": {"La": {"Vzz_1e21_V_per_m2": 1.07, "asymmetry": 0.76, "isotope": "139La", "quadrupole_coupling_size_MHz": 5.31, "highest_NQR_line_MHz": 1.07}, "Pd": {"Vzz_1e21_V_per_m2": null}, "Cu1": {"Vzz_1e21_V_per_m2": 1.1, "asymmetry": 0.0, "Vzz_axis": "along c", "isotope": "63Cu", "quadrupole_coupling_size_MHz": 5.86, "highest_NQR_line_MHz": 2.93}, "Cu2": {"Vzz_1e21_V_per_m2": -1.15, "asymmetry": 0.02, "Vzz_axis": "along c (towards a neighbouring P)", "isotope": "63Cu", "quadrupole_coupling_size_MHz": 6.09, "highest_NQR_line_MHz": 3.05}, "P1": {"Vzz_1e21_V_per_m2": -7.08, "asymmetry": 0.0}, "P2": {"Vzz_1e21_V_per_m2": -7.12, "asymmetry": 0.0}, "P3": {"Vzz_1e21_V_per_m2": 1.44, "asymmetry": 0.49}}}, "structure": {"cell": {"a": 4.237, "c": 9.491}, "sites": [["La", "2g", 0, 0.5, 0.2533], ["Pd", "1a", 0, 0, 0], ["Cu", "1b", 0.5, 0.5, 0], ["Cu", "2g", 0, 0.5, 0.615], ["P", "1c", 0.5, 0.5, 0.5], ["P", "1d", 0, 0, 0.5], ["P", "2g", 0, 0.5, 0.862]], "relaxed_in": "r²SCAN", "starting_structure": "a calculated one from the Alexandria database"}, "ground_state": {"method": "r²SCAN", "program": "dft", "energy_above_hull_meV_per_atom": 31, "magnetic_order": "none"}, "notes_on_the_results": {"notes": ["In 10²¹ V/m², Vzz comes out as +1.05 (asymmetry 0.00) at Pd. That isn't given as a value, since it's what is left of large parts that cancel, on which our codes have disagreed.", "By Löwdin's projections, Cu1's d orbitals hold 9.73 electrons, and dxy + dx²−y² − (dxz + dyz)/2 − dz² is +0.03, with z along the axis of Vzz; Cu2's d orbitals hold 9.65 electrons, and dxy + dx²−y² − (dxz + dyz)/2 − dz² is −0.01, with z along the axis of Vzz. These counts move charge from anions to cations, so they compare only between sites with like neighbours, and to about 0.03 electron. A positive imbalance makes Vzz more positive, but uneven p orbitals, which aren't counted, often outweigh it.", "At La, P1, P2 and P3, a coarser mesh of k-points may change the gradient by up to a quarter, or by 0.04 × 10²¹ V/m² where it is small."]}, "run_times": {"this_property": ["r²SCAN single point with electric field gradients, 2 runs (10 atoms): 19 s (1,152 k-points) and 25 s (2,352 k-points) on 16 vCPUs (AMD EPYC).", "r²SCAN single point (10 atoms, 576 k-points): 51 s on 4 vCPUs (AMD EPYC).", "Together these used 15 vCPU-minutes."]}}